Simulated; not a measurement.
{"formula": "ScTi2NiIr2Al3", "space_group": "Amm2", "property": "optical response and colour of a metal", "method": {"name": "r²SCAN", "program": "dft", "known_error": "In our tests on 21 metals, its reflectance near 633 nm missed the measured one by 4 percentage points in the median, but by 19 to 28 in copper, TiN and AuAl₂, and in an earlier test by 38 in VN."}, "notes": ["The spectrum is that of independent particles, without local fields or spin–orbit coupling. The free electrons' damping isn't calculated, but taken as 0.1 eV. The transitions between bands are smeared by 0.1 eV, and their lifetimes, which would smooth peaks and dips, are left out.", "A reflectance is a flat surface's at normal incidence, and the colour is that of its mirror reflection in daylight. They and ε are means over polarisations. The film is free-standing and has that mean ε, and the sunlight is AM1.5G. The sphere is far smaller than the wavelength, and a value for a range is a mean over photon energy.", "The lowest plasmon is taken as the first energy at which ε₁ rises through zero with an ε₂ under 2, or under 5 if that zero is sharp. The strongest peak of energy loss can lie far higher. Over 8 eV ε₁ often grazes zero, so the plasmon can be many eV wide, and another zero could have counted. Its energy hasn't been tested against measurement."], "structure": {"cell": {"a": 3.075, "b": 12.488, "c": 7.137}, "sites": [["Sc", "2a", 0, 0, 0], ["Ti", "4d", 0, 0.1959, 0.4046], ["Ni", "2a", 0, 0, 0.6021], ["Ir", "4e", 0.5, 0.1733, 0.1077], ["Al", "2b", 0.5, 0, 0.3452], ["Al", "4e", 0.5, 0.1317, 0.7308]], "relaxed_in": "r²SCAN", "starting_structure": "a calculated one from the Open Quantum Materials Database"}, "values": {"unscreened_plasma_energy_of_free_electrons_eV": 2.33, "least_unscreened_plasma_energy_over_polarisations_eV": 1.71, "polarisation_of_plasmon_and_onset": "along a", "lowest_plasmon_eV": 16.24, "interband_onset_eV": null, "reflectance_percent": {"450 nm": 51, "550 nm": 53, "633 nm": 56, "650 nm": 57}, "permittivity_at_633_nm": {"ε1": 1.9, "ε2": 24}, "interband_ε2": {"0.5 eV": 34, "0.75 eV": 22, "1 eV": 31, "1.25 eV": 43, "1.5 eV": 42, "2 eV": 24, "3 eV": 18, "5 eV": 9.3}, "colour_CIELAB": {"L*": 78, "a*": 2, "b*": 2, "C*": 3}, "sunlight_absorbed_by_an_opaque_piece_percent": 43, "daylight_through_a_10_nm_film_percent": 20, "width_of_hyperbolic_range_eV": 0.0, "absorption_of_a_small_sphere_in_water_um2_per_um3": {"400 to 700 nm": 12, "700 to 1350 nm": 3.1}, "mean_interband_ε2_from_800_to_2500_nm": 33}, "ground_state": {"method": "r²SCAN", "program": "dft", "energy_above_hull_meV_per_atom": 61, "magnetic_order": "none"}, "notes_on_the_results": {"notes": ["The free electrons' plasma energy is 2.33 eV (2.9 along a, 1.7 along b and 2.2 along c). The plasmon is given for light polarised along a, where the crystal conducts best. That polarisation's ε₁ first rises through zero at 0.51 eV, but with an ε₂ of 33 that is too damped to count as a plasmon. The lowest zero that is sharp, or has little loss, is the plasmon at 16.24 eV.", "Up to 8 eV, the mean ε₂ of the transitions between bands has a local peak of 42 at 1.3 eV. For light polarised along a, the ε₂ of the transitions between bands is already over 1 at 0.3 eV, the lowest energy that is looked at, so no onset is given. A clear window, in which it stays under 1 just above the plasmon, is looked for only where the plasmon lies under 5 eV.", "At 633 nm, by axis, ε is −2.2 + 23i along a, 5.3 + 27i along b and 2.5 + 23i along c. Depending on the polarisation, it reflects 58% along a, 56% along b and 55% along c, a contrast of 3 points.", "The absorption of a small sphere of it in water has no strong, clear peak between 0.5 and 5 eV, but rises to 57 μm² per μm³ by 5 eV. The sphere's plasmon needs ε₁ near −3.5 and a small ε₂.", "From 2.34 eV to 3.56 eV, ε₁ is negative for one polarisation and positive for another, and that is the widest of several such stretches. But to count as hyperbolic it has to be larger in size than ε₂ in both, and no such range is 0.05 eV wide. Within that stretch it comes nearest at 2.60 eV, where ε is 6.6 + 20i along a, −3.9 + 19i along b and 3.6 + 18i along c."]}, "run_times": {"this_property": ["r²SCAN single point with independent-particle optics (9 atoms, 440 k-points, 220-point k-mesh for the optics, 121 bands, k·p interpolation between the k-points): 1.8 min on 4 vCPUs (AMD EPYC)."]}}